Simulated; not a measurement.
{"formula": "Cs3RuF6", "space_group": "C2/m", "property": "effective masses", "method": {"name": "r²SCAN without spin–orbit coupling or phonons, as the bare bands' conductivity masses, averaged over each edge's carriers at 300 K", "program": "The DFT code and BoltzTraP2 26.3.1"}, "notes": ["A carrier's mass is the harmonic mean over directions.", "The distance to the next band is the least at one k-point, among the states within 0.1 eV of the edge.", "A density-of-states mass is that of one band with both spins which would hold as many carriers.", "The moments are held in their order, which a real crystal may have lost at 300 K. Another order, even of nearly the same energy, can halve or double a heavy mass.", "Values are capped at 50 mₑ. A heavier mass is only rough, and the interpolation's noise can make it far too light.", "Coordinates of k are in the reciprocal axes of the conventional cell.", "The remaining notes are on the crystal's structure and ground state.", "r²SCAN can choose the wrong magnetic order, or give one to a crystal that really has none."], "caution": "Some of these results are doubtful; see the notes after them.", "structure": {"cell": {"a": 11.371, "b": 6.531, "c": 6.947, "beta": 123.33}, "sites": [["Cs", "2a", 0, 0, 0], ["Cs", "4i", 0.2379, 0, 0.7309], ["Ru", "2d", 0, 0.5, 0.5], ["F", "4i", 0.3, 0, 0.2295], ["F", "8j", 0.0447, 0.2825, 0.3441]], "relaxed_in": "r²SCAN", "starting_structure": "a calculated one from the Alexandria database"}, "values": {"electron_mass_mₑ": "over 50", "electron_masses_by_direction_mₑ": {"at 7° from a": "over 50", "along b": "over 50", "at 7° from the normal to the ab plane": "over 50"}, "electron_density_of_states_mass_mₑ": 19, "effective_density_of_conduction_states_at_300_K_per_cm3": 2.1e+21, "conduction_bottom_at": "Γ", "distance_to_the_next_conduction_band_of_its_spin_eV": 1.8, "distance_to_the_conduction_bottom_of_the_other_spin_eV": 1.53, "hole_mass_mₑ": "over 50", "hole_masses_by_direction_mₑ": {"along b": "over 50", "at 4° from a": "over 50", "at 4° from the normal to the ab plane": "over 50"}, "hole_density_of_states_mass_mₑ": 19, "effective_density_of_valence_states_at_300_K_per_cm3": 2e+21, "valence_top_at": "zone-boundary point k = (1, 0, 0)", "distance_to_the_next_valence_band_of_its_spin_eV": 0.0, "distance_to_the_valence_top_of_the_other_spin_eV": 0.43}, "ground_state": {"method": "r²SCAN", "program": "dft", "energy_above_hull_meV_per_atom": 13, "magnetic_order": "ferromagnetic", "kind_of_order_is_decided_in_this_method": false}, "notes_on_the_results": {"notes": ["Electrons, whose edge lies at Γ: 99 mₑ at 7° from a, 230 along b and 320 at 7° from the normal to the ab plane, with a harmonic mean of 170. Their density-of-states mass, that of one band with both spins which would hold as many carriers as all their valleys do, is 19.4 mₑ. At the edge's own wavevector, the next band of its spin lies 1.80 eV higher. Among the states within 0.1 eV of the edge, that vertical distance is no smaller. The other spin's edge lies about 1.53 eV higher.", "Holes, whose edge lies at the zone-boundary point k = (1, 0, 0): 60 mₑ along b, 74 at 4° from a and 130 at 4° from the normal to the ab plane, with a harmonic mean of 79. Their density-of-states mass, that of one band with both spins which would hold as many carriers as all their valleys do, is 18.7 mₑ. At the edge's own wavevector, the next band of its spin lies 0.11 eV lower. Among the states within 0.1 eV of the edge, that vertical distance falls to zero. The other spin's edge lies about 0.43 eV lower.", "The gap of these bands, 0.87 eV, is well under HSE06's, 2.76, so their edges may be other states than the real ones, or have other shapes.", "The remaining notes are on the crystal's structure and ground state.", "Learned potentials relaxed some other structures of this formula and put them higher, and DFT didn't calculate them, so one may still be lower.", "The magnetic order is undecided, since the lowest states are too close to rank with confidence.", "Without a U, the gap in r²SCAN of a compound with moments on an open d shell can be several times too narrow.", "The ground state leaves out spin–orbit coupling, which is strong on Ru, and can change or remove the moments, and with them the order and any gap."], "on_the_method": {"known_error": "We have no test on magnets or on bands as narrow as its electrons' and holes', whose masses depend strongly on the functional, and whose real carriers often hop as small polarons."}}, "run_times": {"this_property": ["r²SCAN single point with band energies, 4 runs (10 atoms, 196 k-points, spin-polarised): from 11 s (bands at 40 k-points) to 56 s (bands at 320 k-points) on 16 vCPUs, summing to 1.7 min.", "BoltzTraP2, band interpolation and Boltzmann transport (10 atoms, 5 bands, 80 irreducible k-points): 4 s on 4 vCPUs (AMD EPYC).", "Together these used 28 vCPU-minutes."]}}